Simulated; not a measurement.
{"formula": "MgSb4Te7", "space_group": "P-3m1", "property": "a calculation that gave no result", "of": {"calculation": "G₀W₀", "settings": {"start": "r²SCAN"}}, "method": {"name": "G₀W₀, for the crystal as relaxed in r²SCAN+rVV10", "program": "dft"}, "notes": ["The remaining notes are on the crystal's structure and ground state.", "Without spin–orbit coupling, a narrow gap in r²SCAN+rVV10 of a compound of Sb, Te, Hg or Tl can be too wide as well as too narrow.", "With spin–orbit coupling a gap in r²SCAN+rVV10 is usually too narrow, so it needn't be nearer the real one than the gap without."], "structure": {"cell": {"a": 4.283, "c": 24.042}, "sites": [["Mg", "1a", 0, 0, 0], ["Sb", "2d", "1/3", "2/3", 0.1529], ["Sb", "2d", "1/3", "2/3", 0.4178], ["Te", "1b", 0, 0, 0.5], ["Te", "2c", 0, 0, 0.2222], ["Te", "2d", "1/3", "2/3", 0.6527], ["Te", "2d", "1/3", "2/3", 0.9318]], "relaxed_in": "r²SCAN+rVV10", "starting_structure": "a calculated one, made by putting other elements into a structure from the Materials Project or the Crystallography Open Database and relaxing it with the learned potential PET-OMat"}, "ground_state": {"method": "r²SCAN+rVV10", "program": "dft", "energy_above_hull_meV_per_atom": 5, "magnetic_order": "none"}, "notes_on_the_results": {"notes": ["The basis couldn't be extrapolated, since the starting functional has too narrow a gap, or doesn't converge, on the coarser k-meshes to which we limit that step. It counts as no value, but on 36 k-points and with nothing extrapolated, the gap was 0.44 eV at the start and 0.53 in G₀W₀."]}, "run_times": {"this_calculation": ["G₀W₀@r²SCAN quasiparticle energies with their ground state, 2 runs (12 atoms, 958 bands, 100 eV screening cutoff): 18 s (16 k-points) and 48 s (36 k-points) on 16 vCPUs (Intel Xeon).", "G₀W₀@r²SCAN quasiparticle energies with their ground state, 2 runs (12 atoms, 4 k-points): 49 s (958 bands, 100 eV screening cutoff) and 80 s (1,036 bands, 105 eV screening cutoff) on 4 vCPUs (Intel Xeon).", "Together these used 26 vCPU-minutes."]}}